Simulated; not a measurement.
{"formula": "Tb4OsCl4", "space_group": "C2/c", "property": "Mössbauer parameters", "of": {"nucleus": "189Os"}, "method": {"name": "r²SCAN+rVV10", "program": "our DFT code", "known_error": "These runs use's own PAW data, which differ from the ground state's."}, "notes": ["The parameters are for atoms at rest. Velocities are for the γ ray of 36.2 keV. The coupling is eQVzz, for the ground level's tabulated quadrupole moment Q of +860 mb (Stone, IAEA, INDC(NDS)-0833, 2021).", "The isomer shift is against a source of ¹⁸⁹Ir, from the density at the nucleus by a straight line that is fitted to the measured shifts of 5 sites. So few sites, none of them in an alloy, make the known error itself unsure, and three of them are complex ions, which we calculated in salts of our own choice. We haven't compared this nucleus's calculated couplings with measured ones. Any hyperfine field from the 4f moments of Tb is left out.", "Spin–orbit coupling is left out, which can move the gradients at and beside Os. In our tests it moved some heavy elements' by next to nothing, and Bi's in Bi₂Se₃ by over half.", "The remaining notes are on the crystal's structure and ground state.", "Tb is calculated as trivalent, with its 4f electrons held in the core, so their moment and levels are left out. Its PAW file is pslibrary's, regenerated with an added f projector that was set by agreement with VASP.", "With spin–orbit coupling a gap in r²SCAN+rVV10 is usually too narrow, so it needn't be nearer the real one than the gap without.", "The ground state's values with spin–orbit coupling are our DFT code's without it, plus the changes that VASP finds in r²SCAN, since our DFT code can't add it with our PAW files that hold 4f electrons in the core."], "caution": "The crystal's structure or ground state is in some doubt; see the notes after the results.", "structure": {"cell": {"a": 12.125, "b": 11.947, "c": 6.471, "beta": 90.32}, "sites": [["Tb", "8f", 0.0772, 0.1838, 0.4877], ["Tb", "8f", 0.1815, 0.0775, 0.0074], ["Os", "4e", 0, 0.9934, 0.25], ["Cl", "8f", 0.1193, 0.3024, 0.0949], ["Cl", "8f", 0.1979, 0.3848, 0.5954]], "relaxed_in": "r²SCAN+rVV10", "starting_structure": "a guess, made by putting other elements into another crystal's structure, and relaxing or resizing it with learned potentials"}, "values": {"sites": {"Os": {"isomer_shift_mm_per_s": -1.64, "quadrupole_coupling_mm_per_s": 11.67, "Vzz_1e21_V_per_m2": 16.4, "asymmetry": 0.1, "Vzz_axis": "along c"}}}, "ground_state": {"method": "r²SCAN+rVV10", "program": "our DFT code", "energy_above_hull_meV_per_atom": 0, "magnetic_order_without_4f_moments": "none"}, "notes_on_the_results": {"notes": ["By Löwdin's projections in our DFT code, Os's d orbitals hold 6.94 electrons, and dxy + dx²−y² − (dxz + dyz)/2 − dz² is +0.01, with z along the axis of Vzz. These counts move charge from anions to cations, so they compare only between sites with like neighbours, and to about 0.03 electron. A positive imbalance makes Vzz more positive, but uneven p orbitals, which aren't counted, often outweigh it.", "The remaining notes are on the crystal's structure and ground state.", "The ground state's band edges weren't searched for again with spin–orbit coupling, so its gap with that may be too wide.", "At its size, the gap in r²SCAN+rVV10 is typically 20 to 40% too narrow, by our tests, and can be under half the real one."]}, "run_times": {"this_property": ["Our DFT code, r²SCAN+rVV10 single point with electric field gradients (18 atoms, 90 k-points): 54 s on 4 vCPUs (Intel Xeon).", "Our DFT code, r²SCAN+rVV10 single point (18 atoms, 90 k-points): 30 s on 16 vCPUs (Intel Xeon).", "Together these used 12 vCPU-minutes."]}}